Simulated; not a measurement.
{"formula": "LaCrSe3", "space_group": "Pnma", "property": "band gap", "method": {"name": "HSE06, without phonons or spin–orbit coupling", "program": "dft", "known_error": "In our tests on 44 magnetic insulators of 3d metals, HSE06 missed the measured gap, mostly an edge of absorption, by 0.7 eV on average, and was usually too wide."}, "notes": ["Whether the gap is direct is judged in the zone of the magnetic cell, which is twice as large as the crystal's primitive cell and folds its bands.", "HSE06 can open a false gap in a magnetic chalcogenide, pnictide or intermetallic compound of V, Cr, Fe, Co or Ni that is really a metal, or make a real gap far too wide: in one of our tests three times the measured one.", "The remaining notes are on the crystal's structure and ground state.", "r²SCAN can choose the wrong magnetic order, or give one to a crystal that really has none."], "structure": {"cell": {"a": 8.256, "b": 3.997, "c": 13.824}, "sites": [["La", "4c", 0.091, 0.25, 0.1717], ["Cr", "4c", 0.3394, 0.25, 0.9482], ["Se", "4c", 0.1931, 0.25, 0.788], ["Se", "4c", 0.3396, 0.25, 0.5054], ["Se", "4c", 0.487, 0.25, 0.1066]], "relaxed_in": "r²SCAN", "starting_structure": "a calculated one from the Materials Project"}, "values": {"band_gap_eV": 0.6, "gap_type": "direct", "least_direct_gap_eV": 0.6}, "ground_state": {"method": "r²SCAN", "program": "dft", "energy_above_hull_meV_per_atom": 0, "band_gap_eV": 0.34, "magnetic_order": "antiferromagnetic"}, "run_times": {"this_property": ["HSE06 single point with band energies (40 atoms, 5 k-points, bands at 2 k-points, spin-polarised): 62 s on 32 vCPUs (AMD EPYC).", "PBEsol+U single point, 6 runs (40 atoms, 4 k-points, spin-polarised): 23 to 95 s each on 4 vCPUs, summing to 3.8 min.", "PBEsol+U search for the lowest filling of the orbitals (40 atoms, 4 k-points, spin-polarised, light settings): 3.0 min on 4 vCPUs (Intel Xeon 6975P-C).", "HSE06 single point with band energies (40 atoms, 5 k-points, bands at 2 k-points, spin-polarised): 14 min on 32 vCPUs (AMD EPYC).", "Together these used 8.2 vCPU-hours."]}}